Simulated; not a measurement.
{"formula": "LaMgZr2", "space_group": "P4mm", "property": "relaxed structure and formation energy", "method": {"name": "r²SCAN", "program": "dft", "known_error": "On alloys and other crystals with few anions or none in our tests, it missed measured formation enthalpies by 0.05 eV per atom and volumes by 1.5% on average. Its competing phases and elements may have used any of our builds. Put on one zero, their energies agreed within 0.13 meV per atom in nine of ten, but about one magnetic run in fifty ended in another state."}, "notes": ["A learned potential took the relaxation's first steps, and DFT finished it. No distortion of lower symmetry was looked for, except any that an order of spins or orbitals brings, so the crystal may be unstable against one.", "The hull is built from a list of measured and predicted phases of these elements, in the same method. Most of those were relaxed by a learned potential and then loosely by DFT, which in a few left the potential's cell as it was.", "In our tests the cohesive energies of 22 transition metals missed by 0.4 eV per atom on average, and a compound carries its elements' errors in proportion.", "The states at the Fermi level are averaged over about 0.1 eV.", "A label such as Zr1 counts that element's sites, in the structure's order.", "Our list of phases has no other structure of this formula, so none was compared.", "This is the lowest state found from seven collinear starts."], "structure": {"cell": {"a": 3.256, "c": 9.937}, "sites": [["La", "1a", 0, 0, 0], ["Mg", "1b", 0.5, 0.5, 0.2732], ["Zr", "1a", 0, 0, 0.5066], ["Zr", "1b", 0.5, 0.5, 0.7214]], "relaxed_in": "r²SCAN", "before_relaxation": {"source": "a calculated one from the Alexandria database", "space_group": "P4mm", "cell": {"a": 3.262, "c": 9.816}, "sites": [["La", "1a", 0, 0, 0], ["Mg", "1b", 0.5, 0.5, 0.2743], ["Zr", "1a", 0, 0, 0.5081], ["Zr", "1b", 0.5, 0.5, 0.7261]]}}, "values": {"formation_energy_eV_per_atom": 0.047, "energy_above_hull_meV_per_atom": 109, "cohesive_energy_eV_per_atom": 4.21, "band_gap_eV": 0.0, "states_at_fermi_level_per_eV_per_atom": 1.11, "unenhanced_sommerfeld_coefficient_mJ_per_K2_per_mol_of_atoms": 2.61, "density_g_per_cm3": 5.45, "volume_Å3_per_atom": 26.33, "magnetic_order": "none", "dimensions_of_bonding": 3, "is_polar": true, "nearest_neighbours_Å": {"Zr–Zr": 3.14, "La–La": 3.26, "Mg–Mg": 3.26}, "neighbours": {"La": "4 La at 3.26 Å, 4 Mg at 3.56 Å and 4 Zr at 3.60 Å [cuboctahedron]", "Mg": "4 Mg at 3.26 Å, 4 Zr at 3.27 Å and 4 La at 3.56 Å [cuboctahedron]", "Zr1": "8 Zr (4 at 3.14 and 4 at 3.26 Å) and 4 Mg at 3.27 Å [cuboctahedron]", "Zr2": "8 Zr (4 at 3.14 and 4 at 3.26 Å) and 4 La at 3.60 Å [cuboctahedron]"}, "lowest_mixture_of_other_formulas": [{"formula": "LaMg", "space_group": "Pm-3m", "share_of_atoms": 0.5, "formation_energy_eV_per_atom": -0.125, "structure_is_from": "the Materials Project"}, {"formula": "Zr", "share_of_atoms": 0.5}], "energy_above_that_mixture_meV_per_atom": 109}, "notes_on_the_results": {"notes": ["The formation energy is relative to double hcp La, hcp Mg and ω-Zr (lower in r²SCAN than its usual form)."]}, "run_times": {"relaxation_and_ground_state": ["The learned potential PET-MAD, first guess at the structure, which DFT may not use (4 atoms): 15 s on 4 vCPUs (Intel Xeon).", "r²SCAN single point, 14 runs: from 7 s (4 atoms, 288 k-points, light settings) to 33 s (8 atoms, 144 k-points, spin-polarised, light settings) on 4 vCPUs, summing to 3.6 min.", "r²SCAN relaxation (4 atoms, 384 k-points, 5 steps): 19 s on 4 vCPUs (AMD EPYC).", "r²SCAN relaxation, 3 runs (4 atoms, 2,000 k-points): from 21 s (7 steps) to 69 s (spin-polarised, 6 steps) on 16 vCPUs (AMD EPYC), summing to 2.5 min.", "r²SCAN single point with band energies (4 atoms, 432 k-points, bands at 205 k-points): 13 s on 4 vCPUs (AMD EPYC).", "Together these used 59 vCPU-minutes."]}}